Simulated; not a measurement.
{"formula": "La4PTe2S", "space_group": "P2/m", "property": "surface energy and work function", "of": {"face": "(1 0 -1)", "terminations": ["La, with TeS at 0.17 Å beneath it as cut", "La, with PTe at 0.14 Å beneath it as cut"]}, "method": {"name": "r²SCAN+rVV10 on a slab", "program": "dft", "known_error": "In our r²SCAN tests, work functions were 0.2 eV too low on average and up to 0.7 (37 faces of 16 crystals), and five elements' mean surface energies within 21% of measurement; compounds' are untested."}, "notes": ["The surface stress is rough: in our test on one face of a metal, it went from 0.8 to 1.9 N/m with the mesh and the thickness.", "The slab's two sides differ, so its energy and stress are their means, and any pair of numbers is in the order of the terminations.", "The slab is bare and stoichiometric. A learned potential (PET-OMat) chose its cut and starting positions, from which r²SCAN+rVV10 relaxed it, with its middle held. A reconstruction may have been missed, and no other thickness was tried.", "The values leave out spin–orbit coupling."], "values": {"mean_surface_energy_J_per_m2": 0.73, "work_function_eV": [2.46, 2.86], "mean_tensile_surface_stress_averaged_over_directions_N_per_m": 1.1, "outer_atoms_move_out_from_slab_middle_A": [{"La": -0.27}, {"La": -0.17}]}, "structure": {"cell": {"a": 7.489, "b": 4.329, "c": 7.793, "beta": 108.76}, "sites": [["La", "2m", 0.2593, 0, 0.7861], ["La", "2n", 0.2359, 0.5, 0.2143], ["P", "1a", 0, 0, 0], ["Te", "1f", 0, 0.5, 0.5], ["Te", "1g", 0.5, 0, 0.5], ["S", "1e", 0.5, 0.5, 0]], "relaxed_in": "r²SCAN+rVV10", "starting_structure": "a calculated one from the Alexandria database", "slab": {"atoms": 24, "thickness_A": 18.6, "surface_cell": {"a": 4.33, "b": 8.9, "gamma": 90.0}}}, "ground_state": {"method": "r²SCAN+rVV10", "program": "dft", "energy_above_hull_meV_per_atom": 0, "magnetic_order": "none"}, "notes_on_the_results": {"notes": ["The cut breaks 5.2 La–La (4.03 Å), 5.2 La–Te (3.26 to 3.29 Å), 2.6 La–P (2.94 Å) and 2.6 La–S (2.97 Å) bonds per nm², for the two new faces together."]}, "run_times": {"this_property": ["The learned potential PET-OMat, first guess at the structure, which DFT may not use (8 atoms): 11 s on 4 vCPUs (AMD EPYC).", "The learned potential PET-OMat, screening and relaxations of candidate slabs, 3 runs (at most 112 atoms): from 38 s (1 face) to 2.5 min (13 faces) on 16 vCPUs (AMD EPYC), summing to 4.0 min.", "r²SCAN+rVV10 relaxation in a fixed cell, 3 runs (cell with vacuum): from 84 s to 2.5 min (both of those: 32 atoms, 25 k-points, 5 steps) on 16 vCPUs (Intel Xeon), summing to 5.3 min.", "r²SCAN+rVV10 single point, 6 runs: from 27 s (8 atoms, 1,001 k-points) to 86 s (32 atoms, 49 k-points, cell with vacuum) on 16 vCPUs (Intel Xeon), summing to 6.6 min.", "Together these used 4.2 vCPU-hours.", "These runs were for 3 cuts of its faces together."]}}